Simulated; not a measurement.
{"formula": "C12H12N2O4", "space_group": "P-1", "property": "band gap", "method": {"name": "HSE06, without phonons or spin–orbit coupling, but for the values that name the coupling", "program": "dft", "known_error": "In our tests on crystals of molecules or rare-gas atoms, HSE06's gap was 2 to 4.6 eV narrower than our G₀W₀'s and 3.8 narrower than one measured band gap, though 0.3 above one edge of absorption."}, "notes": ["HSE06's band edges were sought on its k-mesh, at points where the ground state's bands lie at or near their edges, and where its own levels pointed to a narrower gap. So a place that symmetry doesn't fix is usually taken from those bands, and is only rough.", "Coordinates of k are in the reciprocal axes of the conventional cell."], "values": {"band_gap_eV": 4.2, "gap_type": "direct", "valence_top_at": "near k = (−0.17, 0.4, 0.15)", "conduction_bottom_at": "near k = (−0.17, 0.4, 0.15)", "least_direct_gap_eV": 4.2, "band_gap_with_spin_orbit_eV": 4.2}, "structure": {"cell": {"a": 6.908, "b": 8.915, "c": 9.662, "alpha": 74.6, "beta": 71.58, "gamma": 77.05}, "sites": [["C", "2i", 0.0491, 0.4341, 0.1867], ["C", "2i", 0.0704, 0.3123, 0.7063], ["C", "2i", 0.0696, 0.466, 0.7049], ["C", "2i", 0.2306, 0.0068, 0.1487], ["C", "2i", 0.247, 0.9742, 0.0128], ["C", "2i", 0.2794, 0.4094, 0.4922], ["C", "2i", 0.2867, 0.9322, 0.4022], ["C", "2i", 0.3147, 0.8948, 0.254], ["C", "2i", 0.3474, 0.8281, 0.9804], ["C", "2i", 0.3564, 0.7874, 0.8385], ["C", "2i", 0.4206, 0.7507, 0.2195], ["C", "2i", 0.4366, 0.7169, 0.0838], ["H", "2i", 0.0132, 0.775, 0.2112], ["H", "2i", 0.0545, 0.6137, 0.8498], ["H", "2i", 0.149, 0.3357, 0.2371], ["H", "2i", 0.1464, 0.5029, 0.0897], ["H", "2i", 0.1503, 0.1183, 0.1762], ["H", "2i", 0.1819, 0.0609, 0.931], ["H", "2i", 0.2261, 0.1782, 0.533], ["H", "2i", 0.2409, 0.637, 0.5363], ["H", "2i", 0.2908, 0.8674, 0.6498], ["H", "2i", 0.3876, 0.4164, 0.3826], ["H", "2i", 0.4918, 0.6652, 0.2992], ["H", "2i", 0.4853, 0.3964, 0.9412], ["O", "2i", 0.2485, 0.0733, 0.4109], ["O", "2i", 0.2803, 0.9043, 0.7453], ["O", "2i", 0.3031, 0.8159, 0.5107], ["O", "2i", 0.4236, 0.6544, 0.8145], ["N", "2i", 0.201, 0.2806, 0.5737], ["N", "2i", 0.2027, 0.5233, 0.5696]], "relaxed_in": "r²SCAN+rVV10", "starting_structure": "a measured one from the Crystallography Open Database"}, "ground_state": {"method": "r²SCAN+rVV10", "program": "dft", "energy_above_hull_meV_per_atom": 160, "band_gap_eV": 3.36, "magnetic_order": "none"}, "notes_on_the_results": {"notes": ["The valence bands are as high at Γ, to within 0.01 eV.", "The conduction bands are as low at the zone-boundary point k = (0, 0.5, 0), to within 0.01 eV.", "Spin–orbit coupling doesn't change the gap in r²SCAN on this structure, and so is taken not to change HSE06's.", "The remaining notes are on the crystal's structure and ground state.", "Its volume ends 7% smaller than in the measured structure from which it began. The calculation leaves out thermal and zero-point expansion."]}, "run_times": {"this_property": ["HSE06 single point with band energies (60 atoms, 12 k-points, bands at 9 k-points): 24 s on 16 vCPUs (AMD EPYC).", "r²SCAN single point, 2 runs (60 atoms): 6 s (18 k-points) and 26 s (90 k-points) on 16 vCPUs (AMD EPYC).", "r²SCAN single point with band energies, 2 runs (60 atoms, 18 k-points): 16 s (bands at 48 k-points) and 18 s (bands at 94 k-points) on 16 vCPUs (AMD EPYC).", "r²SCAN+SOC single point with band energies (60 atoms, 18 k-points, with a search for the band edges over many further k-points): 19 s on 16 vCPUs (AMD EPYC).", "Together these used 29 vCPU-minutes.", "Of these, the runs added for a study of the band edges with spin–orbit coupling (methods run: r²SCAN, r²SCAN+SOC) used 23 vCPU-minutes.", "A calculation may also rest on runs that weren't added for it."]}}